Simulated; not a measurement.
{"material": "amorphous SiO₂/largely crystalline HfO₂ with an oxide layer of 75% Lu and 25% Rb", "family": "dipole layers between amorphous silica and largely crystalline hafnia", "design": {"dopant": "Rb", "codopant": "Lu", "share": 75}, "added_cations_1e14_per_cm2": {"Lu": 5.44, "Rb": 1.81}, "method": "Learned potentials made this structure. NEP89 quenched the two films, and PET-MAD relaxed them, and then, with every mass set to 25 u, melted the middle of the stack at 5000 K, held it at 3200 K for 4.5 ps, cooled it to 1400 K in 9 ps and then to 100 K, and relaxed it. r²SCAN at 500 eV (PAW, Γ point, dipole correction) then relaxed it for up to 12 steps, towards 0.12 eV/Å. Atoms tagged 0 stayed where the potentials put them, and those tagged 2 moved as one body. The undoped stacks' and crystalline oxides' values were calculated beforehand in the DFT code, with the same PAW files. A threshold shift is the vacuum step of a blank, which is the same stack with a layer of HfO₂, less this stack's.", "check_against_measurements": "This method missed its check: for six elements, differences between mean shifts were 0.32 V off, where 0.25 was allowed and predicting no change gives 0.44. That supports a large change's direction, and not its size. The other quantities are unchecked. No measured shift was compared for Lu. No measured shift was compared for Rb.", "limits": "There is no silicon channel, gate metal or fixed charge, and the layer was put at the interface by hand. The potentials have no explicit long-range electrostatics. PET-MAD's energies favour large dipoles more than r²SCAN's do, so it probably exaggerates differences between layers. The slab's free faces can set its gap. The melt's height is fixed by an assumed volume for each oxide, which the added thickness mostly repeats.", "note": "This is one small glass. Its step scatters from glass to glass by 0.6 to 1.2 V, depending on the layer, so only the mean of many is a prediction. A state's shares are as the DFT code divides it among the atoms, and another division would give other shares.", "zero_of_the_shifts": "The blank only adds HfO₂ to HfO₂, which should shift nothing, yet its vacuum step lies 0.26 ± 0.05 V from that of the stack with no layer, for an unknown cause. So the zero of these shifts is unsure by about that much, and those from the blank were mostly more negative than the measured ones.", "threshold_shift_of_all_cells_V": {"mean": -0.663, "standard_error": 0.092, "cells": 127, "mean_from_the_stack_with_no_layer": -0.401}, "r2SCAN": {"vacuum_step_hafnia_less_silica_eV": -1.458, "slab_gap_eV": 3.819, "highest_filled_state_shares": {"O": 0.95, "Si": 0.0, "Hf": 0.05, "Rb": 0.0, "Lu": 0.0}, "lowest_empty_state_shares": {"O": 0.46, "Si": 0.0, "Hf": 0.53, "Rb": 0.0, "Lu": 0.0}, "threshold_shift_V": -0.217, "largest_force_left_eV_per_angstrom": 0.09, "dopants": {"Lu": {"effective_coordination_number": 5.22, "oxygen_bond_angstrom": 2.205, "share_of_its_oxygens_on_Si": 0.5, "share_of_its_oxygens_on_Hf": 0.55}, "Rb": {"effective_coordination_number": 6.68, "oxygen_bond_angstrom": 2.995, "share_of_its_oxygens_on_Si": 0.92, "share_of_its_oxygens_on_Hf": 0.23}}, "Si_O_Si_bridges": 40, "oxygens_on_one_Si": 16, "O_O_bonds": 0}, "structure_from_the_learned_potentials": {"cell_angstrom": [10.5, 10.5, 29.0], "elements": "O O O Si O O O Si Si Si O O O O Si O O O O O O O O O O Si Si O O O Si Si O Si O O Si O O O Si Si Si O Si O O Si O O O O O O O O Si O Si O O Si Si O Si O Si Si O Si O O O Hf O O Hf O O Hf O O O Hf O O Hf Hf Hf O O Hf Hf O O O Hf Hf O O O O O O O Hf O Hf Hf Hf O O O O O O O Hf O O Hf O O Hf O Hf O O O Hf Hf O Hf O O O O O O O O Hf Hf O O O Rb O O Rb Lu Lu O O O O Lu Lu O Lu O Lu", "tags": "100111011010110110000010100110101110001000001010011100100010110000110111221221111112122221112211212222122111121212221111221121111111212112222121111111111111111111", "positions_angstrom": [[3.678, 0.209, 11.743], [8.244, 7.063, 5.048], [1.873, 1.411, 6.868], [2.662, 5.08, 10.997], [0.852, 9.381, 14.366], [2.275, 6.358, 10.086], [1.326, 9.439, 7.137], [7.413, 5.751, 13.084], [9.533, 2.568, 9.432], [7.905, 9.722, 8.344], [6.543, 4.63, 12.288], [9.821, 8.393, 6.326], [4.154, 5.344, 11.615], [1.623, 4.658, 12.104], [4.308, 3.884, 6.257], [8.989, 0.204, 11.72], [5.289, 3.383, 10.36], [9.495, 9.501, 8.673], [7.973, 9.884, 5.133], [5.726, 4.216, 5.533], [7.394, 2.097, 5.401], [3.8, 10.243, 7.362], [6.245, 0.718, 11.368], [7.485, 3.846, 7.45], [7.452, 5.955, 9.202], [7.238, 3.66, 5.837], [0.405, 1.994, 6.617], [0.033, 2.179, 10.656], [0.712, 5.648, 16.519], [1.698, 5.361, 7.604], [1.661, 5.583, 15.161], [2.68, 9.256, 7.984], [2.785, 3.851, 9.943], [2.49, 9.72, 11.251], [8.129, 1.847, 9.851], [7.784, 0.582, 7.463], [1.443, 4.853, 6.073], [3.001, 4.612, 5.562], [4.411, 3.061, 12.972], [8.394, 4.509, 5.058], [8.338, 4.94, 8.308], [3.43, 1.327, 7.257], [1.965, 6.646, 8.543], [0.536, 7.417, 8.6], [5.217, 10.173, 12.124], [4.382, 4.26, 7.861], [9.356, 4.168, 9.337], [0.031, 8.687, 7.729], [7.431, 8.528, 7.305], [2.526, 9.47, 9.63], [1.091, 10.48, 11.495], [2.661, 1.446, 14.732], [0.649, 3.451, 5.98], [0.347, 5.81, 5.27], [7.158, 9.397, 9.689], [4.195, 2.248, 6.17], [9.213, 5.822, 5.585], [9.158, 5.789, 7.212], [5.126, 4.033, 11.864], [9.852, 1.128, 5.737], [1.332, 6.809, 14.13], [10.416, 0.996, 11.77], [8.248, 0.815, 5.909], [3.086, 7.684, 7.924], [8.273, 8.459, 5.89], [10.147, 2.132, 8.012], [1.983, 8.328, 13.933], [4.144, 3.374, 9.213], [3.798, 1.894, 8.729], [7.737, 1.25, 11.32], [3.3, 8.444, 14.908], [2.344, 8.457, 12.308], [9.171, 1.097, 21.676], [5.248, 9.934, 22.377], [7.284, 8.697, 18.382], [3.974, 2.791, 23.574], [5.447, 6.254, 22.064], [10.404, 10.421, 19.647], [7.982, 5.449, 18.96], [7.782, 3.614, 19.525], [8.88, 5.088, 13.44], [2.669, 7.257, 17.851], [9.838, 2.466, 15.655], [2.867, 7.816, 23.32], [9.178, 2.879, 18.302], [1.079, 4.467, 21.881], [5.341, 2.721, 22.034], [7.801, 1.054, 23.212], [0.41, 6.463, 21.864], [3.212, 5.756, 15.59], [7.374, 3.172, 15.044], [4.811, 2.714, 17.996], [2.627, 4.47, 23.183], [3.428, 9.771, 23.769], [8.932, 3.821, 21.301], [7.155, 7.024, 21.02], [0.009, 2.665, 22.141], [1.984, 0.836, 19.264], [6.046, 8.202, 22.866], [6.896, 6.042, 23.561], [3.833, 4.374, 21.538], [6.362, 4.44, 21.657], [1.299, 1.345, 17.468], [8.761, 9.575, 23.174], [1.173, 8.412, 22.411], [5.792, 10.286, 18.555], [1.303, 4.064, 14.736], [4.053, 7.367, 16.405], [2.293, 4.352, 20.007], [8.022, 7.676, 22.735], [5.71, 1.098, 16.799], [9.17, 2.724, 23.694], [0.564, 4.76, 18.977], [1.496, 2.8, 23.746], [1.598, 6.225, 23.625], [1.151, 0.808, 22.206], [4.926, 6.404, 19.84], [6.691, 6.887, 19.016], [6.719, 3.588, 17.598], [3.106, 3.73, 18.353], [10.258, 9.904, 21.612], [3.901, 7.844, 21.662], [2.269, 9.466, 19.791], [3.634, 8.095, 19.634], [6.185, 0.111, 23.952], [9.049, 3.19, 13.902], [3.969, 0.999, 18.727], [5.808, 2.837, 19.794], [4.665, 8.735, 17.837], [0.819, 6.634, 18.28], [6.192, 4.644, 15.921], [6.65, 6.024, 14.492], [7.933, 4.368, 23.059], [1.469, 2.517, 20.311], [6.464, 0.993, 21.647], [1.834, 6.512, 20.235], [7.645, 7.048, 12.174], [6.695, 2.806, 23.542], [9.326, 6.1, 23.071], [3.851, 0.995, 21.698], [4.052, 6.082, 23.583], [9.08, 9.725, 18.289], [2.726, 1.19, 23.345], [9.96, 7.947, 18.058], [5.742, 6.307, 17.071], [9.243, 10.493, 16.501], [10.307, 6.82, 11.484], [9.57, 7.937, 21.21], [5.298, 8.672, 11.599], [7.957, 8.955, 14.253], [0.501, 3.398, 17.274], [4.742, 1.567, 14.771], [0.181, 1.788, 13.205], [8.01, 2.346, 12.486], [5.231, 9.408, 20.26], [4.66, 3.453, 16.003], [7.995, 1.851, 16.802], [6.615, 7.539, 10.404], [7.602, 0.689, 18.657], [0.746, 0.688, 15.41], [5.514, 10.448, 13.696], [2.193, 2.915, 13.231]]}, "structure_after_r2SCAN": {"cell_angstrom": [10.5, 10.5, 29.0], "elements": "O O O Si O O O Si Si Si O O O O Si O O O O O O O O O O Si Si O O O Si Si O Si O O Si O O O Si Si Si O Si O O Si O O O O O O O O Si O Si O O Si Si O Si O Si Si O Si O O O Hf O O Hf O O Hf O O O Hf O O Hf Hf Hf O O Hf Hf O O O Hf Hf O O O O O O O Hf O Hf Hf Hf O O O O O O O Hf O O Hf O O Hf O Hf O O O Hf Hf O Hf O O O O O O O O Hf Hf O O O Rb O O Rb Lu Lu O O O O Lu Lu O Lu O Lu", "tags": "100111011010110110000010100110101110001000001010011100100010110000110111221221111112122221112211212222122111121212221111221121111111212112222121111111111111111111", "positions_angstrom": [[3.926, 0.187, 11.668], [8.244, 7.063, 5.048], [1.873, 1.411, 6.868], [2.854, 5.194, 10.991], [0.784, 9.614, 14.301], [2.364, 6.408, 10.061], [1.326, 9.439, 7.137], [7.546, 5.879, 12.96], [9.558, 2.606, 9.422], [7.905, 9.722, 8.344], [6.725, 4.698, 12.178], [9.821, 8.393, 6.326], [4.405, 5.476, 11.436], [1.873, 4.896, 12.18], [4.308, 3.884, 6.257], [9.239, 0.261, 11.7], [5.414, 3.372, 10.291], [9.495, 9.501, 8.673], [7.973, 9.884, 5.133], [5.726, 4.216, 5.533], [7.394, 2.097, 5.401], [3.8, 10.243, 7.362], [6.459, 0.566, 11.454], [7.485, 3.846, 7.45], [7.422, 5.932, 9.178], [7.238, 3.66, 5.837], [0.405, 1.994, 6.617], [0.07, 2.368, 10.664], [0.788, 5.982, 16.401], [1.698, 5.361, 7.604], [1.782, 5.836, 15.09], [2.68, 9.256, 7.984], [2.898, 3.88, 10.03], [2.606, 9.892, 11.214], [8.204, 1.801, 9.84], [7.784, 0.582, 7.463], [1.443, 4.853, 6.073], [3.001, 4.612, 5.562], [4.528, 3.215, 12.882], [8.394, 4.509, 5.058], [8.338, 4.94, 8.308], [3.43, 1.327, 7.257], [1.965, 6.646, 8.543], [0.536, 7.417, 8.6], [5.373, 10.115, 12.232], [4.382, 4.26, 7.861], [9.36, 4.196, 9.327], [0.031, 8.687, 7.729], [7.431, 8.528, 7.305], [2.51, 9.539, 9.618], [1.442, 10.963, 11.548], [2.741, 1.591, 14.666], [0.649, 3.451, 5.98], [0.347, 5.81, 5.27], [7.121, 9.38, 9.662], [4.195, 2.248, 6.17], [9.213, 5.822, 5.585], [9.158, 5.789, 7.212], [5.298, 4.112, 11.753], [9.852, 1.128, 5.737], [1.366, 7.03, 14.052], [10.57, 1.201, 11.791], [8.248, 0.815, 5.909], [3.086, 7.684, 7.924], [8.273, 8.459, 5.89], [10.147, 2.132, 8.012], [1.931, 8.575, 13.86], [4.198, 3.363, 9.212], [3.798, 1.894, 8.729], [7.892, 1.195, 11.32], [3.256, 8.774, 14.791], [2.266, 8.654, 12.234], [9.024, 1.57, 21.533], [5.101, 10.407, 22.234], [7.246, 9.096, 18.252], [3.827, 3.264, 23.432], [5.3, 6.728, 21.921], [10.33, 10.857, 19.525], [7.859, 5.879, 18.838], [7.683, 4.043, 19.372], [9.004, 5.217, 13.352], [2.639, 7.672, 17.697], [9.822, 2.791, 15.575], [2.72, 8.29, 23.178], [9.104, 3.332, 18.173], [0.932, 4.94, 21.738], [5.194, 3.194, 21.891], [7.654, 1.528, 23.07], [0.263, 6.937, 21.721], [3.334, 6.09, 15.495], [7.266, 3.395, 14.925], [4.704, 3.084, 17.872], [2.48, 4.943, 23.041], [3.281, 10.245, 23.626], [8.794, 4.296, 21.16], [7.014, 7.492, 20.873], [-0.138, 3.139, 21.998], [1.934, 1.267, 19.18], [5.899, 8.676, 22.723], [6.749, 6.515, 23.419], [3.686, 4.848, 21.396], [6.214, 4.913, 21.514], [1.273, 1.715, 17.372], [8.614, 10.049, 23.032], [1.026, 8.885, 22.268], [5.782, 10.672, 18.457], [1.508, 4.271, 14.788], [4.057, 7.766, 16.291], [2.168, 4.785, 19.875], [7.875, 8.149, 22.593], [5.715, 1.43, 16.733], [9.023, 3.198, 23.551], [0.469, 5.192, 18.834], [1.349, 3.273, 23.604], [1.45, 6.699, 23.482], [1.004, 1.282, 22.063], [4.801, 6.823, 19.7], [6.568, 7.307, 18.863], [6.629, 3.977, 17.451], [2.989, 4.098, 18.238], [10.111, 10.378, 21.47], [3.754, 8.318, 21.52], [2.18, 9.886, 19.618], [3.551, 8.524, 19.49], [6.038, 0.585, 23.809], [8.969, 3.336, 13.836], [3.906, 1.377, 18.602], [5.691, 3.29, 19.652], [4.693, 9.086, 17.739], [0.79, 7.041, 18.117], [6.07, 4.952, 15.767], [6.749, 6.211, 14.326], [7.786, 4.841, 22.917], [1.346, 2.965, 20.193], [6.317, 1.466, 21.505], [1.716, 6.962, 20.09], [7.819, 7.135, 12.022], [6.548, 3.28, 23.4], [9.179, 6.574, 22.929], [3.704, 1.468, 21.556], [3.905, 6.556, 23.44], [9.043, 10.09, 18.181], [2.579, 1.664, 23.202], [9.922, 8.334, 17.874], [5.732, 6.665, 16.894], [9.224, 10.853, 16.402], [10.433, 6.887, 11.423], [9.421, 8.419, 21.058], [5.432, 8.581, 11.826], [8.188, 8.997, 14.256], [0.496, 3.777, 17.154], [4.839, 1.76, 14.703], [0.214, 2.014, 13.228], [8.061, 2.34, 12.442], [5.137, 9.843, 20.148], [4.574, 3.706, 15.863], [7.963, 2.21, 16.732], [6.559, 7.509, 10.375], [7.591, 1.071, 18.596], [0.75, 0.966, 15.343], [5.599, 10.514, 13.79], [2.274, 3.09, 13.226]]}, "run_times": ["melt and quench of 2 cells with the learned potential PET-MAD, 64 runs (162 atoms): 2,003 to 5,338 s each on 4 vCPUs (AMD EPYC, Intel Xeon).", "r²SCAN relaxation, 128 runs (162 atoms): 145 to 901 s each on 16 vCPUs (AMD EPYC, Intel Xeon).", "HSE06 single point, 4 runs (162 atoms): 586 to 920 s each on 16 vCPUs (AMD EPYC, Intel Xeon)."]}